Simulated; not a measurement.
{"formula": "SrAl4O7", "space_group": "C2/c", "property": "thermal expansion", "method": {"name": "the quasi-harmonic approximation to first order (Grüneisen's relation), by finite displacements in r²SCAN", "program": "The DFT code for the forces and stresses, with our own scripts for the phonons and their sums", "known_error": "In our test of r²SCAN on 31 insulators without moments, mostly simple and all bonded in three dimensions, the mean coefficient near 300 K was typically 9% from the measured one, and nine in ten were within 20%, while the seven whose axes were compared, all uniaxial, were typically 1 × 10⁻⁶/K off along an axis and 4 at worst, which a crystal that expands more may exceed."}, "notes": ["The phonons are frozen waves at 2 special wavevectors, in supercells of up to 96 atoms, with the crystal pulled and pushed by up to 0.8%.", "The modes and the stiffness are kept as at 0 K, so above 300 K a real crystal's coefficient usually rises further than these do.", "The full quasi-harmonic approximation, which lets the crystal soften as it swells and here, as a simplification, takes each frequency as a straight line in the strain, tends to overshoot in insulators.", "The listed modes are at the volume of 0 K, and their Grüneisen parameters are for pressure from all sides. A single mode's is less sure than a group's, above all at a low frequency.", "Left out are defects, melting and other changes of phase, and any anharmonicity beyond the modes' shift with strain.", "A mean coefficient is over the directions, and at one temperature unless a range is named. The bulk moduli are Reuss's bound. Those at 0 and 300 K are the static lattice's at those temperatures' volumes, so they have only the softening that comes from swelling. The modes are grouped by frequency, and their Grüneisen parameters are weighted by heat capacity. Those, the thermal pressures and any compliances are at the volume of 0 K with zero-point motion, and the mean coefficient is the thermal pressure over three times the modulus there.", "Wavevectors q are in the reciprocal axes of the conventional cell.", "The remaining notes are on the crystal's structure and ground state.", "The gap in r²SCAN is typically 20 to 30% too narrow, by our tests."], "caution": "Some of these results are doubtful; see the notes after them.", "structure": {"cell": {"a": 13.059, "b": 9.03, "c": 5.549, "beta": 106.18}, "sites": [["Sr", "4e", 0, 0.1894, 0.25], ["Al", "8f", 0.1215, 0.4402, 0.7654], ["Al", "8f", 0.1685, 0.0867, 0.7942], ["O", "4e", 0, 0.475, 0.25], ["O", "8f", 0.119, 0.0377, 0.045], ["O", "8f", 0.1249, 0.259, 0.6704], ["O", "8f", 0.1903, 0.445, 0.0971]], "relaxed_in": "r²SCAN", "starting_structure": "a measured one from the Crystallography Open Database"}, "values": {"mean_linear_expansion_at_300_K_1e-6_per_K": 3.5, "expansion_by_axis_at_300_K_1e-6_per_K": {"a": 2.2, "b": 4.3, "c": 3.0}, "principal_expansions_at_300_K_1e-6_per_K": [1.2, 4.3, 5.0], "mean_linear_expansion_by_temperature_1e-6_per_K": {"100 K": null, "200 K": 2.4, "300 K": 3.5, "400 K": 4.3, "500 K": 4.8, "700 K": 5.3, "1000 K": 5.6, "1300 K": 5.8}, "mean_linear_expansion_from_300_to_1000_K_1e-6_per_K": 5.0, "fully_quasi_harmonic_expansion_at_300_K_1e-6_per_K": 3.6, "mean_gruneisen_parameter_at_300_K": 0.55, "mean_frequency_by_third_of_the_modes_cm-1": {"lowest": 176, "middle": 413, "highest": 779}, "gruneisen_parameter_by_third_of_the_modes": {"lowest": 0.4, "middle": 0.6, "highest": 0.9}, "part_of_mean_expansion_by_third_of_the_modes_1e-6_per_K": {"lowest": 1.1, "middle": 1.3, "highest": 1.0}, "thermal_pressure_at_300_K_MPa_per_K": 1.2, "zero_point_swelling_percent_of_volume": 0.69, "volume_at_300_K_Å3_per_atom": 13.2, "density_at_300_K_g_per_cm3": 3.22, "static_bulk_modulus_GPa": 113, "bulk_modulus_at_0_K_GPa": 111, "bulk_modulus_at_300_K_GPa": 110, "heat_capacity_at_constant_pressure_at_300_K_J_per_K_mol_atoms": 16.8, "specific_heat_at_300_K_J_per_g_K": 0.657, "calculated_wavevectors": [{"at": "q = (0, 0, 1/4)", "percent_of_zone": 50.0, "modes_as_cm-1_and_gruneisen_parameter": [[59, 0.5], [66, -0.1], [102, 1.6], [110, 1.1], [118, 0.4], [124, 0.8], [126, 0.9], [144, 0.3], [149, 1.4], [159, 1.4], [168, -0.5], [173, -0.29], [178, 0.06], [183, -0.69], [199, -0.08], [209, 0.56], [219, -0.34], [222, 0.39], [227, 0.43], [238, 0.47], [242, 0.93], [265, 0.1], [269, 0.01], [278, 0.24], [283, 0.75], [290, 0.16], [292, 0.56], [305, 0.79], [329, 0.51], [331, 0.39], [340, 0.28], [353, 0.38], [364, 0.38], [377, 0.71], [379, 0.87], [393, 0.46], [394, 0.41], [412, 0.63], [422, 0.74], [432, 0.9], [442, 0.54], [447, 0.38], [508, 0.85], [531, 0.76], [545, 0.8], [551, 0.92], [579, 0.83], [599, 0.88], [630, 0.82], [636, 0.99], [640, 0.7], [653, 0.82], [659, 0.97], [683, 1.08], [694, 0.97], [712, 0.9], [723, 0.85], [729, 1.01], [733, 1.29], [748, 1.12], [748, 1.14], [776, 1.02], [834, 0.78], [852, 0.84], [861, 0.75], [870, 0.71], [885, 0.9], [908, 0.73], [917, 0.83], [926, 0.82], [941, 0.78], [957, 0.77]]}, {"at": "q = (1/2, 1/2, −1/4)", "percent_of_zone": 50.0, "modes_as_cm-1_and_gruneisen_parameter": [[79, -0.6], [91, 0.9], [93, -0.1], [107, 0.6], [114, 0.6], [121, 0.4], [137, 0.9], [138, 0.3], [152, 0.9], [161, 0.3], [161, 0.1], [168, 0.8], [180, 0.69], [183, -0.06], [190, 0.65], [199, 0.02], [210, -0.16], [220, 0.27], [229, 0.27], [237, 0.13], [248, 0.67], [255, 0.71], [271, 0.02], [281, 0.49], [292, 0.31], [298, 0.35], [310, 0.02], [318, 0.37], [328, -0.03], [331, 0.4], [337, 0.69], [354, 1.0], [358, 0.66], [361, 0.43], [372, 0.91], [379, 0.6], [390, 0.89], [402, 0.47], [419, 0.67], [430, 0.49], [450, 0.55], [456, 0.43], [516, 0.96], [531, 0.71], [534, 0.77], [561, 0.82], [587, 0.94], [610, 0.79], [622, 0.75], [630, 0.83], [642, 0.94], [652, 0.89], [665, 0.96], [683, 1.05], [687, 0.98], [703, 1.0], [713, 0.92], [720, 0.93], [736, 1.23], [745, 1.16], [760, 1.05], [783, 1.04], [836, 0.78], [844, 0.78], [852, 0.79], [859, 0.83], [876, 0.67], [894, 0.83], [922, 0.84], [932, 0.83], [957, 0.79], [975, 0.76]]}]}, "measured": ["Measured on SrAl4O7 (β, orthorhombic, Cmme): density 4.84 g/cm³ (single crystal, X-ray density, phase prepared at high pressure).", "Measured: volume 13.03 Å³/atom (diffraction)."], "ground_state": {"method": "r²SCAN", "program": "dft", "energy_above_hull_meV_per_atom": 13, "magnetic_order": "none"}, "notes_on_the_results": {"notes": ["As a check, a set that samples the zone more coarsely (one special wavevector, in a supercell of 48 atoms) gives a mean coefficient of 3.6 × 10⁻⁶/K and a mean Grüneisen parameter of 0.57, both at 300 K. In one direction the two sets' coefficients differ by up to 0.8 × 10⁻⁶/K. Both sets were chosen by the learned potentials PET-OMAD and PET-MAD, which give 4.1 and 2.9 × 10⁻⁶/K for the mean coefficient at 300 K, on structures that the potentials relaxed and DFT didn't.", "At 100 K these wavevectors give a mean coefficient of 1.0 × 10⁻⁶/K, which may be far off and isn't counted as a result, since they stand poorly for the lowest modes.", "In the coarser set of wavevectors, the Grüneisen parameters of the groups of modes differ by up to 0.04, and their mean frequencies by up to 4%.", "Modes with a negative Grüneisen parameter cancel 5% of what the rest adds to the mean coefficient. In the coarser set that share is 2%.", "In so low a symmetry the expansion's principal directions needn't be the cell's axes. That of the lowest coefficient lies at 31° to a, 90° to b and 43° to c, and that of the highest at 59° to a, 90° to b and 47° to c. At the rate that holds at 300 K, β changes by −0.21° for each 1000 K.", "In DFT the crystal has no imaginary mode at the wavevectors that were calculated for these numbers, near the volume that zero-point motion gives it. It is stable throughout the zone in the learned potentials PET-OMAD, PET-MAD and PET-OMat, on structures that the potentials relaxed and DFT didn't.", "A separate calculation of its harmonic spectrum, by frozen waves, found no imaginary mode at its own wavevectors."]}, "run_times": {"this_property": ["The learned potential PET-OMAD, relaxation, and quasi-harmonic phonons in supercells (24-atom unit cell): 4.1 min on 16 vCPUs (AMD EPYC).", "The learned potential PET-MAD, relaxation, and quasi-harmonic phonons in supercells (24-atom unit cell): 4.1 min on 16 vCPUs (Intel Xeon).", "The learned potential PET-OMat, relaxation, and quasi-harmonic phonons in supercells (24-atom unit cell): 3.1 min on 16 vCPUs (AMD EPYC).", "r²SCAN single point, 794 runs: from 4 s (24 atoms, 80 k-points) to 39 s (96 atoms, 12 k-points) on 16 vCPUs, summing to 4.2 h.", "Together these used 70 vCPU-hours."]}}